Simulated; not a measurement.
{"formula": "SrSc2S4", "space_group": "Pnma", "property": "point defect", "of": {"defect": "S vacancy", "site": ["S", "4c", 0.3777, 0.25, 0.5269]}, "method": {"name": "HSE06 supercell at one k-point, with the atoms held where r²SCAN left them after a search in PBEsol, and corrected for its size", "program": "VASP 6.6.1, with our DFT code for the band gap and the permittivities, and pydefect 0.10.1 for the correction", "known_error": "Seven anion vacancies' levels were 0.5 eV from measured ones on average."}, "notes": ["A shallow level's depth isn't the hybrid's own, since the model takes its mass and permittivity from the study in r²SCAN.", "The remaining notes are on the crystal's structure and ground state.", "The gap in r²SCAN is typically 20 to 30% too narrow, by our tests."], "caution": "Some of these results are doubtful; see the notes after them.", "values": {"host_band_gap_eV": 2.33, "stable_charges": [2, 1, 0], "further_charges_may_be_stable": true, "transition_levels": [{"charges": "+2/+1", "above_valence_band_eV": 2.21, "below_conduction_band_eV": 0.12, "kind": "shallow donor"}, {"charges": "+1/0", "above_valence_band_eV": 2.3, "below_conduction_band_eV": 0.03, "kind": "shallow donor"}]}, "structure": {"cell": {"a": 11.692, "b": 3.793, "c": 13.707}, "sites": [["Sr", "4c", 0.2392, 0.25, 0.1661], ["Sc", "4c", 0.0598, 0.25, 0.3903], ["Sc", "4c", 0.0811, 0.25, 0.9014], ["S", "4c", 0.0863, 0.25, 0.5747], ["S", "4c", 0.2964, 0.25, 0.8398], ["S", "4c", 0.3777, 0.25, 0.5269], ["S", "4c", 0.4721, 0.25, 0.2844]], "relaxed_in": "r²SCAN", "starting_structure": "a measured one from the Crystallography Open Database"}, "ground_state": {"method": "r²SCAN", "program": "our DFT code", "energy_above_hull_meV_per_atom": 0, "magnetic_order": "none"}, "notes_on_the_results": {"notes": ["Charges from +2 to 0 were calculated, in a supercell of 84 atoms whose images lie 11.4 Å apart. There, at one mean-value k-point, away from Γ, VASP relaxed seven defect structures with PBEsol, and then, with r²SCAN, the best at each charge that the defect held. A relaxation stops, often at its first step in the second functional, once it is predicted to gain under 4 meV more in the first or 8 meV in the second, and that gain is counted. One that runs out of steps may have up to 50 meV left. The size correction (after Kumagai and Oba) uses a static permittivity of 15.1 to 18.8 by axis. Of three sites it is on the one that is lowest at a charge of +2, by 0.09 and 0.40 eV in PBEsol. Its other charges were started only there, and on another site its levels may differ. Of the four sites that S has, only three were calculated.", "VASP then ran HSE06 on two of the defect's structures and on the perfect cell, with the atoms held. Those are the states that were stable in r²SCAN or might become so, and the hybrid hasn't tested any other charge. The valence-band top is the perfect cell's highest level, moved by r²SCAN's step from its k-point to the true top, and the gap of 2.3 eV is HSE06's by our DFT code.", "As the Fermi level rises through the gap, the defect's charge goes from +2 to +1, then 0. (+2/+1) is shallow: no deeper state of its electron was found, and a hydrogen-like model with a calculated band mass of 0.64 free-electron masses binds it by roughly 0.12 eV. (+1/0) is shallow: no deeper state of its electron was found, and a hydrogen-like model with a calculated band mass of 0.64 free-electron masses binds it by roughly 0.031 eV. No negative state was found to be stable in the gap.", "Counting from the valence-band top, the study from r²SCAN's energies, in the same gap, has (+2/+1) shallow, about 0.12 eV from the conduction-band bottom by a hydrogen-like model; (+1/0) shallow, about 0.031 eV from the conduction-band bottom by a hydrogen-like model.", "At a charge of +2, its 3 nearest Sc (at first 2.57 to 2.61 Å away) move about 0.3 Å outwards, and its 2 nearest Sr (at first 3.02 Å away) move about 0.15 Å outwards.", "In HSE06 some of the charge is in a band at a charge of +1, so that state is left out.", "No run was made at a negative charge, since the search stops where PBEsol shows no level of the defect's own for more electrons, so such a state isn't ruled out.", "These further numbers aren't settled. A state at a charge of +1 isn't counted, since some of the charge is in a band. If it is counted, then by HSE06's own states, at +2 and +1, (+2/+1) lies 0.03 eV below the conduction-band bottom. The energy of so spread an electron depends on the cell. At its one k-point, the perfect crystal's lowest empty level lies 0.29 eV above the conduction-band bottom, and the electron gains up to 0.07 eV by exchange with itself."]}, "run_times": {"this_property": ["Our DFT code, r²SCAN single point (28 atoms, 20 k-points): 49 s on 4 vCPUs (Intel Xeon Platinum 8259CL).", "Our DFT code, HSE06 single point with band energies (28 atoms, 24 k-points, bands at 2 k-points): 4.1 min on 32 vCPUs (AMD EPYC).", "Our DFT code, r²SCAN single point with band energies (28 atoms, 48 k-points, bands at 4 k-points): 11 s on 16 vCPUs (AMD EPYC).", "Our DFT code, r²SCAN DFPT Γ-point phonons, permittivity and Born charges with their ground state (28 atoms, 24 k-points, further k-points of its own for the field's response): 2.6 min on 16 vCPUs (AMD EPYC).", "pydefect, finite-size charge corrections, 8 runs: 2 to 3 s each on 4 vCPUs, summing to 18 s.", "Its runs, timed or not, include those on the perfect crystal, and the semilocal search for the defect's structures."]}}